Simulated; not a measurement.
{"formula": "Cd2P3I", "space_group": "C2/c", "property": "dielectric response", "method": {"name": "r²SCAN perturbation theory, at 0 K", "program": "dft", "known_error": "In our tests against measurements, in r²SCAN, electronic permittivities of main-group and closed-shell compounds were typically 4% too high (65 crystals), and static ones under 20 were 4% off (85, mostly measured at room temperature)."}, "notes": ["In our tests on crystals that have gaps under 1.5 eV and no Pb or Bi, the electronic permittivity was up to 40% off.", "The indices and the reflectance, at normal incidence, hold well below the gap and above the vibrations, and the polarisability is by Clausius and Mossotti's relation. A single permittivity is a mean over directions, and the single index and the reflectance follow from the mean electronic permittivity. The principal indices are listed lowest first, and the birefringence is their spread.", "Tensors have x along a and y in the plane of a and b, and a Born tensor is that of the atom at its site's listed position, with a row for each direction of the field. An element's sites are numbered in the structure's order.", "The listed frequencies are harmonic, at Γ and transverse, with each degenerate set given once. Stability away from Γ wasn't calculated.", "The values leave out spin–orbit coupling.", "The remaining notes are on the crystal's structure and ground state.", "A measured crystal that otherwise matches it is reported with a distortion to a lower symmetry, which the calculated one lacks.", "The gap in r²SCAN is typically 20 to 30% too narrow, by our tests."], "caution": "Some of these results are doubtful; see the notes after them.", "values": {"static_permittivity": 16.6, "electronic_permittivity": 9.21, "ionic_permittivity": 7.41, "refractive_index": 3.03, "principal_refractive_indices": [3.026, 3.035, 3.042], "birefringence": 0.015, "reflectance_below_the_gap": 0.254, "electronic_polarisability_Å3_per_formula_unit": 25.4, "static_permittivity_tensor": [[16.7, 0, 1.7], [0, 15.5, 0], [1.7, 0, 17.7]], "electronic_permittivity_tensor": [[9.25, 0, -0.01], [0, 9.16, 0], [-0.01, 0, 9.21]], "born_charges_e": [{"site": "Cd", "mean": 2.45, "tensor": [[2.59, -0.1, 0.14], [-0.14, 2.58, -0.04], [0.13, 0.01, 2.17]]}, {"site": "P1", "mean": -0.78, "tensor": [[-1.15, 0, 0.08], [0, -0.85, 0], [0.4, 0, -0.35]]}, {"site": "P2", "mean": -1.08, "tensor": [[-0.84, -0.31, -0.07], [-0.04, -0.99, 0.38], [-0.3, 0.31, -1.4]]}, {"site": "I", "mean": -1.96, "tensor": [[-2.37, 0, -0.2], [0, -2.33, 0], [-0.06, 0, -1.18]]}], "infrared_active_frequencies_cm-1": [44, 59, 68, 75, 92, 98, 120, 173, 179, 220, 257, 299, 311, 429, 437], "permittivity_that_each_adds": [2.1, 0.66, 0.57, 0.0, 1.48, 1.25, 0.47, 0.12, 0.33, 0.12, 0.2, 0.05, 0.05, 0.01, 0.0], "other_optical_frequencies_cm-1": [38, 53, 53, 64, 75, 85, 92, 98, 101, 205, 269, 294, 320, 346, 430, 440, 461, 461], "highest_polar_longitudinal_frequency_cm-1": 438}, "structure": {"cell": {"a": 8.319, "b": 9.355, "c": 7.582, "beta": 99.58}, "sites": [["Cd", "8f", 0.2485, 0.1424, 0.2205], ["P", "4e", 0, 0.305, 0.25], ["P", "8f", 0.1106, 0.4545, 0.4612], ["I", "4e", 0, 0.8788, 0.25]], "relaxed_in": "r²SCAN", "starting_structure": "a calculated one from the Materials Project"}, "ground_state": {"method": "r²SCAN", "program": "dft", "energy_above_hull_meV_per_atom": 4, "magnetic_order": "none"}, "notes_on_the_results": {"notes": ["The k-mesh may be coarse for the vibrations. It wasn't refined further, since a small error in their forces would change the static permittivity by under 4%.", "Of the 7.41 that the ions add to the mean permittivity, 2.10 comes from the vibration at 44 cm⁻¹ (kinetic energy 68% I and 29% Cd), 1.48 from that at 92 cm⁻¹ (68% I and 30% Cd) and 1.25 from that at 98 cm⁻¹ (66% I and 32% Cd). The polar vibrations' mean frequency, weighted by what each adds and taken over inverse squares, is 65 cm⁻¹.", "The lowest optical vibration's kinetic energy is 74% Cd and 25% I, and the highest one's 100% P.", "The structure's symmetry forbids piezoelectricity."]}, "run_times": {"this_property": ["r²SCAN DFPT Γ-point phonons, permittivity and Born charges with their ground state (12 atoms, 60 k-points, further k-points of its own for the field's response): 70 s on 16 vCPUs (AMD EPYC)."]}}